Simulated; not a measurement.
{"formula": "Hg(AsF6)Cl", "space_group": "C2", "property": "orbital make-up of the electronic states", "method": {"name": "r²SCAN, with Löwdin's projections of the states", "program": "our DFT code", "known_error": "In our tests on 61 crystals, our DFT code and VASP agreed within 0.05 eV on a centre and 1 point on a share nine times in ten, but another choice of orbitals often changes a share by 10 to 60% of itself, and typically moves a centre by 0.1 eV, or by 0.3 for an early metal's d and 0.7 for a metal's p."}, "notes": ["Our DFT code projects the states on free atoms' orbitals, made orthogonal by Löwdin's method, and our own script averages over energy, so counts and shares are approximate.", "A shell's centre is the mean energy of the middle 80% of its filled states, over all its element's atoms, and its marks are the means around their 10% and 90% points. Its count includes its share of the bonds, so a formally empty shell has one too.", "What a shell has below the lowest energy that is counted, as in the 2s bands of N, O and F, is left out, so its count can be short.", "Energies are from the valence-band top, and states are counted down to −12 eV, or −17 for Hg 5d and As 4s. A shell may have gaps between its marks, so its centre is a mean and needn't be a level. Weight in a distant band can pull a mark far out, and the centre too.", "The shares of the highest filled and the lowest empty state are means over any states that are degenerate with them. Those within 0.3 eV can differ, since a flatter band nearby can outweigh that state.", "These states are calculated without spin–orbit coupling, which would split Hg 5d.", "The remaining notes are on the crystal's structure and ground state.", "The gap of a halide in r²SCAN is typically 25 to 35% too narrow, by our tests."], "caution": "Some of these results are doubtful; see the notes after them.", "values": {"filled_shells": {"Hg 5d": {"electrons_per_atom": 9.9, "centre_eV": -4.43, "lower_mark_eV": -5.6, "upper_mark_eV": -2.4}, "As 4s": {"electrons_per_atom": 0.6, "centre_eV": -9.46, "lower_mark_eV": -9.5, "upper_mark_eV": -9.4}, "As 4p": {"electrons_per_atom": 0.9, "centre_eV": -5.67, "lower_mark_eV": -6.0, "upper_mark_eV": -4.2}, "Cl 3p": {"electrons_per_atom": 5.4, "centre_eV": -0.98, "lower_mark_eV": -4.7, "upper_mark_eV": -0.1}, "F 2p": {"electrons_per_atom": 5.6, "centre_eV": -2.86, "lower_mark_eV": -5.8, "upper_mark_eV": -1.3}}, "shares_within_0.3_eV_of_the_valence_band_top_percent": {"Cl 3p": 81, "F 2p": 8, "Hg 5d": 7, "the rest": 3}, "shares_within_0.3_eV_of_the_conduction_band_bottom_percent": {"Cl 3p": 17, "F 2p": 6, "As 4s": 2, "Hg 5d": 1, "the rest": 73}, "shares_of_the_highest_filled_state_percent": {"Cl 3p": 90, "Hg 5d": 6, "F 2p": 4}, "shares_of_the_lowest_empty_state_percent": {"Cl 3p": 16, "F 2p": 5, "As 4s": 3, "Hg 5d": 1, "the rest": 74}}, "structure": {"cell": {"a": 7.984, "b": 8.277, "c": 4.524, "beta": 103.69}, "sites": [["Hg", "2a", 0, 0, 0], ["As", "2a", 0, 0.5805, 0], ["Cl", "2b", 0, 0.1085, 0.5], ["F", "4c", 0.0956, 0.7374, 0.249], ["F", "4c", 0.101, 0.4371, 0.2533], ["F", "4c", 0.1777, 0.5866, 0.8372]], "relaxed_in": "r²SCAN", "starting_structure": "a calculated one from the Alexandria database"}, "ground_state": {"method": "r²SCAN", "program": "our DFT code", "energy_above_hull_meV_per_atom": 0, "magnetic_order": "none"}, "notes_on_the_results": {"notes": ["The rest of the states lies in shells that aren't named, such as most elements' outer s, or in no orbital, as between the atoms. At the conduction-band bottom it is so large that the named shells are a poor description. Most metals' empty p shells aren't projected on, so their neighbours' counts and shares take in part of that weight.", "The remaining notes are on the crystal's structure and ground state.", "The crystal's relaxation began in space group P1 with 9 atoms in the primitive cell, and ended within 0.03 Å of the higher symmetry of space group C2."]}, "run_times": {"this_property": ["Our DFT code, r²SCAN single point with density of states (9 atoms, 150 k-points, 1,300-point k-mesh for the density of states): 72 s on 16 vCPUs (Intel Xeon)."]}}